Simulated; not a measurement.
{"formula": "Ba2Mg16Al", "space_group": "R3m", "property": "electric field gradients and quadrupole couplings", "method": {"name": "r²SCAN", "program": "dft", "known_error": "In our tests on 74 crystals, 83 quadrupole couplings of various elements lay typically 10% from the measured ones, and within 25% four times in five, though small ones can be far off."}, "notes": ["The gradients are for atoms at rest. Vzz is the tensor's principal value of largest size. A coupling is the size of eQVzz/h, for the isotope's tabulated quadrupole moment Q (Stone, IAEA, INDC(NDS)-0833, 2021). A site's number counts its element's sites in the structure's order."], "structure": {"cell": {"a": 10.536, "c": 15.479}, "sites": [["Ba", "3a", 0, 0, 0], ["Ba", "3a", 0, 0, 0.3295], ["Mg", "3a", 0, 0, 0.5765], ["Mg", "9b", 0.1673, 0.8327, 0.1532], ["Mg", "9b", 0.1647, 0.8353, 0.8439], ["Mg", "9b", 0.1685, 0.8315, 0.4989], ["Mg", "18c", 0.0001, 0.2901, 0.6657], ["Al", "3a", 0, 0, 0.7652]], "relaxed_in": "r²SCAN", "starting_structure": "a calculated one from the Alexandria database"}, "values": {"sites": {"Ba1": {"Vzz_1e21_V_per_m2": -1.03, "asymmetry": 0.0, "isotope": "137Ba", "quadrupole_coupling_size_MHz": 5.9, "highest_NQR_line_MHz": 2.95}, "Ba2": {"Vzz_1e21_V_per_m2": -0.21, "asymmetry": 0.0, "isotope": "137Ba", "quadrupole_coupling_size_MHz": 1.19, "highest_NQR_line_MHz": 0.594}, "Mg1": {"Vzz_1e21_V_per_m2": -0.48, "asymmetry": 0.0, "isotope": "25Mg", "quadrupole_coupling_size_MHz": 2.31, "highest_NQR_line_MHz": 0.694}, "Mg2": {"Vzz_1e21_V_per_m2": -0.61, "asymmetry": 0.7, "isotope": "25Mg", "quadrupole_coupling_size_MHz": 2.93, "highest_NQR_line_MHz": 0.813}, "Mg3": {"Vzz_1e21_V_per_m2": -0.62, "asymmetry": 0.79, "isotope": "25Mg", "quadrupole_coupling_size_MHz": 2.96, "highest_NQR_line_MHz": 0.812}, "Mg4": {"Vzz_1e21_V_per_m2": -0.45, "asymmetry": 0.45, "isotope": "25Mg", "quadrupole_coupling_size_MHz": 2.16, "highest_NQR_line_MHz": 0.623}, "Mg5": {"Vzz_1e21_V_per_m2": 0.85, "asymmetry": 0.59, "isotope": "25Mg", "quadrupole_coupling_size_MHz": 4.07, "highest_NQR_line_MHz": 1.15}, "Al": {"Vzz_1e21_V_per_m2": -1.16, "asymmetry": 0.0, "Vzz_axis": "along c (towards a neighbouring Mg)", "isotope": "27Al", "quadrupole_coupling_size_MHz": 4.11, "highest_NQR_line_MHz": 1.23}}}, "ground_state": {"method": "r²SCAN", "program": "dft", "energy_above_hull_meV_per_atom": 14, "magnetic_order": "none"}, "notes_on_the_results": {"notes": ["By Löwdin's projections, Al's p orbital along the axis of Vzz holds 1.17 electrons, and the two across it 1.18 each on average. These counts move charge from anions to cations, so they compare only between sites with like neighbours, and to about 0.03 electron. In our tests an imbalance of under 0.2 electron followed the gradient poorly.", "At Ba1, Ba2, Mg1, Mg2, Mg3, Mg4 and Mg5, a coarser mesh of k-points may change the gradient by up to a quarter, or by 0.04 × 10²¹ V/m² where it is small."]}, "run_times": {"this_property": ["r²SCAN single point with electric field gradients, 2 runs (19 atoms): 17 s (200 k-points) and 26 s (500 k-points) on 16 vCPUs (AMD EPYC).", "r²SCAN single point (19 atoms, 200 k-points): 19 s on 16 vCPUs (AMD EPYC).", "Together these used 17 vCPU-minutes."]}}